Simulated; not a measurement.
{"step": "WO(OH)Cl2* + H* → WOCl2* + H2O*", "face": "tetragonal WSi₂(112)", "about": "Part of a network of reactions for the thermal atomic layer deposition of WSi2 on itself. The slab was cut from the crystal at rev-vdW-DF2's lattice (a = 3.226, c = 7.858 Å), and is 8.4 Å thick, with its lowest 57% of atoms held and Si outermost. In rev-vdW-DF2 it had the lowest surface energy of 19 endings of 9 low-index faces that aren't polar, each in its smallest cell, at chemical potentials midway between those of the film's equilibria with its two neighbouring solids. In rev-vdW-DF2's tests of this slab with Cl, CO and an adatom, a finer k-mesh than the energies' moved an energy of adsorption by up to 0.005 eV (0.3%), a wider cell (where the site was the same) by 0.04 eV (2.4%), and more held layers by 0.09 eV (5.5%), where the percentages are of those energies' mean size. Its outer atoms shift off their symmetric places, in patterns that lie within 0.02 eV a cell of one another. The film is taken to be this form of the crystal, though it may grow in another, or be amorphous.", "method": "Plane-wave PAW DFT in our DFT code. rev-vdW-DF2 made the structures and vibrations, from starts that learned potentials proposed, and r²SCAN+rVV10, optB88-vdW and RPBE are single points on those structures. optB88-vdW is close kin to rev-vdW-DF2, so their agreement shows little, and RPBE has no dispersion, so it binds large fragments too weakly. A star marks what is adsorbed. Each fragment is alone in its cell on a clean face, where a film that grows is crowded and rough. Energies are electronic, with no zero-point energy unless they say so. The slab is W24Si60, with its lowest 48 atoms held, in a cell of 1.24 nm² by 25 Å, with a dipole correction. Its k-mesh is 2×2 shifted for structures and 3×3 for energies, which are extrapolated from a Gaussian smearing of 0.2 eV. Each energy had a search for lower electronic states. rev-vdW-DF2's also tested for a magnet, and the other methods have spin only where it found one. Wavenumbers are with the slab held still, so by the reduced mass the stretch of a bond to one of its atoms is too low, by up to about half where that atom is much the lighter. Reactants and products are each at their lowest found, and apart, from runs that aren't among those timed here. Atoms count as bonded within 1.22 times the sum of their covalent radii plus 0.1 Å, and hollows of different stacking aren't told apart.", "search": "The learned potential PET-MAD began 36 scans and 80 guesses with the bonds half made, and refined the lowest. Another learned potential climbed from 32 copies of the lowest tops. DFT tried 1 of the lowest paths, and a lower one may exist. Moves between sites and conformers are taken to be faster than the step. One calculator jumped between all these structures, which is the likely cause of any warning on its trajectory's energy.", "known_errors": ["Against 15 barriers of small molecules on Ru, Rh, Ir and NiAl, derived from measurements (three are those of functionals that match molecular beams, one of them RPBE), the mean absolute error was 0.41 eV (46% of the mean size) in rev-vdW-DF2, 0.50 (55%) in r²SCAN+rVV10, 0.35 (39%) in optB88-vdW and 0.16 (18%) in RPBE. On average rev-vdW-DF2 put the 7 from the gas 0.56 eV (77%) too low, the 5 splittings on the surface 0.29 eV (31%) too low and the 3 recombinations 0.28 eV (22%) too high. In rev-vdW-DF2, 29 differences between them of over 0.2 eV (0.87 on average) were 58% off, and 86% had the right sign. So rev-vdW-DF2 missed our pass mark (0.2 eV and 25%, with differences under 50% off and 85% right in sign). RPBE met it. Trends between faces are barely tested. No measured case had a halogen, a precursor or a large ligand, or was on Mo or a silicide.", "In all 26 whole reactions that were checked against tabulated enthalpies (of metal halides, carbonyls and RuO₄), all four methods put the way from the gaseous precursor to the film too far uphill, by a mean 1.6 to 1.9 eV a molecule (47% to 57% of the mean size). Their spread doesn't show this error, and how it's shared among the steps is unknown.", "A random 162 steps were searched again on PET-MAD alone, about three times as hard and from another seed. In rev-vdW-DF2 its top was over 0.1 eV lower (about 14% of a typical barrier) in 24, and that much higher in 11. Only 10 of the lower ones were converged saddles that lead to the products, and those were at most 0.5 eV lower.", "As a test of the program alone, VASP made r²SCAN+rVV10 single points on the same structures for 1099 steps of smaller fragments without spin. Its barriers differed from our DFT code's by a mean 0.004 eV (0.6% of their mean size), and by at most 0.03."], "outcome": "The top is a saddle that was converged on DFT's forces, with a negative curvature along its mode. DFT relaxations from its two sides gave the structures before and after it. Those could stop at 0.05 eV/Å, so either may be a shelf and no true minimum. It's the highest point of a path of several stages, not all of which DFT followed.", "top_above_the_reactants_eV": {"r²SCAN+rVV10": 2.46, "optB88-vdW": 2.14, "RPBE": 1.68}, "reaction_energy_eV": {"rev-vdW-DF2": 0.9, "r²SCAN+rVV10": 0.81, "optB88-vdW": 1.06, "RPBE": 0.72, "range": "0.34 eV, 39% of their mean size (0.25 eV without RPBE)", "signs": "agree"}, "rates": {"about": "By transition-state theory, at kT/h over the highest in free energy of the top and the two sides, with no tunnelling, diffusion or count of equivalent paths. Where two fragments meet, a constant is per site, and is to be multiplied by both coverages. The adsorbate's atoms vibrate harmonically on a rigid slab, with imaginary modes and those under 50 cm⁻¹ raised to that, which understates the entropy of what is loosely bound.", "°C": [200, 300, 400], "forward": {"rev-vdW-DF2_zero_point_change_to_the_top_eV": 0.03, "rev-vdW-DF2_prefactor_over_the_top_at_300_°C_per_s": "1.2e+15", "log10_rate_constant_per_s": {"rev-vdW-DF2": [-8.5, -4.3, -1.3], "r²SCAN+rVV10": [-11.6, -6.8, -3.5], "optB88-vdW": [-8.1, -4.0, -1.0], "RPBE": [-3.3, 0.0, 2.4], "range": [8.3, 6.8, 5.9], "range_without_RPBE": [3.5, 2.8, 2.5]}}, "backward": {"rev-vdW-DF2_zero_point_change_to_the_top_eV": -0.03, "rev-vdW-DF2_prefactor_over_the_top_at_300_°C_per_s": "3.0e+13", "log10_rate_constant_per_s": {"rev-vdW-DF2": [0.2, 2.6, 4.2], "r²SCAN+rVV10": [-3.8, -0.8, 1.4], "optB88-vdW": [2.3, 4.3, 5.7], "RPBE": [3.5, 5.3, 6.6], "range": [7.3, 6.1, 5.2], "range_without_RPBE": [6.1, 5.1, 4.3]}}}, "in_rev-vdW-DF2": {"apart": {"WO(OH)Cl2*": "W to 5 Si and 2 W; Cl to 1 Si; O to 1 Si; O to 1 Si and 1 W", "H*": "H to 1 Si", "WOCl2*": "W to 4 Si and 2 W; Cl to 1 Si; O to 1 Si and 1 W", "H2O*": "O to 1 Si"}, "along_the_path": {"before": {"eV_against_the_top_on_the_structures_mesh": -0.58, "parting_W1–O4_Å": 2.18, "forming_O4–H7_Å": 1.0, "bonded": "W to 3 Si; O to 1 Si"}, "top": {"eV_against_the_top_on_the_structures_mesh": 0.0, "parting_W1–O4_Å": 3.52, "forming_O4–H7_Å": 0.98, "bonded": "W to 3 Si; O to 1 Si"}, "after": {"eV_against_the_top_on_the_structures_mesh": -0.48, "parting_W1–O4_Å": 4.56, "forming_O4–H7_Å": 1.01, "bonded": "W to 3 Si; O to 1 Si (×2)"}}, "at_the_top": {"bonds_to_the_slab_Å": {"W1–Si(s)": [2.53, 2.57, 3.1], "O6–Si(s)": [1.74]}, "own_bonds_Å": {"W1–Cl2": 2.27, "W1–Cl3": 2.27, "O4–H5": 0.97, "W1–O6": 1.87, "O4–H7": 0.98}, "bader_charge_e": -0.84, "bader_charges_e": {"W1": 1.44, "Cl2": -0.52, "Cl3": -0.49, "O4": -1.11, "H5": 0.55, "O6": -1.26, "H7": 0.55}, "work_function_eV": {"clean": 4.63, "with_it": 4.42}, "largest_move_of_a_slab_atom_Å": 0.44, "wavenumbers_cm-1": "69i 44 60 61 71 89 100 110 126 141 161 237 254 314 357 380 479 621 1568 3563 3706", "structure_Å": "W1 0.00 0.00 1.86; Cl2 0.03 -1.70 3.36; Cl3 1.78 1.33 2.31; O4 -3.04 -1.71 2.28; H5 -3.16 -1.89 3.23; O6 -1.27 1.36 1.67; H7 -2.52 -2.47 1.95; Si(s) -0.90 -0.58 -0.43; Si(s) -1.55 2.01 0.08; Si(s) 1.56 -1.02 0.09"}}, "doubts": ["Some of these results are doubtful; see the notes after them."], "notes_on_the_results": {"doubts": ["WO(OH)Cl2* moves an atom of the slab by 1.51 Å, so it doesn't simply lie on the face as that was cut."]}, "run_times": ["a search for a fragment's poses with the learned potential PET-MAD (90 atoms): 830 s on 16 vCPUs (AMD EPYC).", "a search for a step's saddles with the learned potential PET-MAD (91 atoms): 4,379 s on 16 vCPUs (AMD EPYC).", "rev-vdW-DF2 search for a saddle and its ends in our DFT code, with the learned potential PET-MAD choosing the steps (91 atoms): 1,178 s on 16 vCPUs (AMD EPYC).", "rev-vdW-DF2 relaxation of a slab in our DFT code (84 atoms): 26 s on 16 vCPUs (AMD EPYC).", "rev-vdW-DF2 single point on a slab in our DFT code, with a search for lower electronic states, 3 runs (84 to 91 atoms): 16 to 358 s each on 16 vCPUs (AMD EPYC).", "r²SCAN+rVV10 single point on a slab in our DFT code, with a search for lower electronic states, 2 runs (84 to 91 atoms): 82 to 195 s each on 16 vCPUs (AMD EPYC).", "optB88-vdW single point on a slab in our DFT code, with a search for lower electronic states, 2 runs (84 to 91 atoms): 29 to 77 s each on 16 vCPUs (AMD EPYC).", "RPBE single point on a slab in our DFT code, with a search for lower electronic states, 2 runs (84 to 91 atoms): 19 to 41 s each on 16 vCPUs (AMD EPYC).", "searches for saddles and their ends with a learned potential, and not DFT (91 atoms): 55 s on one shared H100.", "rev-vdW-DF2 force constants of an adsorbate by finite differences in our DFT code, 2 runs (91 atoms): 492 to 611 s each on 16 vCPUs (AMD EPYC)."]}